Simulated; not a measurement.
{"formula": "Co2NbSn", "space_group": "Fm-3m", "property": "magnetocrystalline anisotropy and orbital moments", "method": {"name": "r²SCAN with spin–orbit coupling, by second variation with a local stand-in for r²SCAN's exchange–correlation kernel in the spins' response", "program": "dft", "known_error": "We haven't tested its orbital moments against measurements."}, "notes": ["Orbital moments are means over a site's atoms, within atomic spheres, in second variation, and positive where parallel to the atom's spin.", "The finest k-mesh has 729 points, with 45 empty bands and a smearing of 0.1 eV.", "The remaining notes are on the crystal's structure and ground state.", "r²SCAN puts the magnetic metals Cr, Fe and Co too low in energy beside many of their compounds, so one that has been made can seem unstable, most of all where that element is among its competing phases.", "r²SCAN can give a metal moments that are too large, or that the real one lacks, and can choose the wrong order."], "structure": {"cell": {"a": 6.161}, "sites": [["Co", "8c", 0.25, 0.25, 0.25], ["Nb", "4a", 0, 0, 0], ["Sn", "4b", 0.5, 0.5, 0.5]], "relaxed_in": "r²SCAN", "starting_structure": "a measured one from the Crystallography Open Database"}, "values": {"anisotropy_constant_MJ_per_m3": null, "spin_magnetisation_T": 0.6, "orbital_moments_μB": {"spins along a": {"Co": 0.046, "Nb": -0.011}}}, "measured": ["Measured: saturation moment per atom 0.172 μB.", "Measured: saturation moment per atom 0.13 μB (L2_1)."], "ground_state": {"method": "r²SCAN", "program": "dft", "energy_above_hull_meV_per_atom": 95, "magnetic_order": "ferromagnetic"}, "notes_on_the_results": {"notes": ["Spin–orbit coupling is added to the collinear state by second variation. In r²SCAN the spin moments within atomic spheres are Co 1.44, Nb 0.21 μB.", "The crystal and its order are cubic, so to second order in the coupling no direction is favoured. The fourth-order constant that is left isn't calculated. In a metal it is usually some hundredths of a MJ/m³, but can be much more where an atom has a large orbital moment."]}, "run_times": {"this_property": ["r²SCAN single point with force-theorem magnetic anisotropy (4 atoms, 9×9×9 k-mesh, spin-polarised): 14 s on 4 vCPUs (AMD EPYC)."]}}